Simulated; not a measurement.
{"formula": "LiSb3O4I2", "space_group": "Amm2", "property": "spin–orbit splittings at the band edges", "method": {"name": "r²SCAN with spin–orbit coupling", "program": "dft", "known_error": "In our tests on 11 semiconductors with no atom heavier than tellurium, r²SCAN's split-off energies were typically 5% under the measured ones (in Carrier and Wei, arXiv:cond-mat/0403409), while its gaps are usually too narrow, and its spin splittings have had only one test against measurement (Sakano et al., arXiv:1205.3005)."}, "notes": ["The bands, and so the gap, were made self-consistent with spin–orbit coupling, with no atom moved.", "Coordinates of k are in the reciprocal axes of the conventional cell.", "The remaining notes are on the crystal's structure and ground state.", "The gap in r²SCAN is typically 20 to 30% too narrow, by our tests.", "With spin–orbit coupling a gap in r²SCAN is usually too narrow, so it needn't be nearer the real one than the gap without."], "values": {"r²SCAN_gap_without_the_coupling_eV": 1.71, "r²SCAN_gap_with_the_coupling_eV": 1.49, "valence_top_at": "near k = (0.5, 0.51, 0.01)", "conduction_bottom_at": "near k = (0.05, 0, 1)", "valence_spin_splitting_meV": 8, "conduction_spin_splitting_meV": 150, "conduction_spin_splitting_coefficient_α_eV_Å": 1.7}, "structure": {"cell": {"a": 5.427, "b": 5.447, "c": 13.203}, "sites": [["Li", "2a", 0, 0, 0], ["Sb", "2a", 0, 0, 0.3638], ["Sb", "2b", 0.5, 0, 0.5259], ["Sb", "2b", 0.5, 0, 0.8654], ["O", "8f", 0.2572, 0.2416, 0.4445], ["I", "2a", 0, 0, 0.7069], ["I", "2b", 0.5, 0, 0.1923]], "relaxed_in": "r²SCAN", "starting_structure": "a calculated one, made by putting other elements into a structure from the Materials Project or the Crystallography Open Database and relaxing it with the learned potential PET-OMat"}, "ground_state": {"method": "r²SCAN", "program": "dft", "energy_above_hull_meV_per_atom": 62, "magnetic_order": "none"}, "notes_on_the_results": {"notes": ["Without the coupling, the valence edge at the zone-boundary point k = (0.5, 0.5, 0.5) has three levels within 399 meV. With it, the second pair of levels there lies 169 meV lower than the first, and the third 571 meV lower. The closest fit to one threefold level has a split-off energy of 365 meV. That doesn't count as a value, since levels so far apart may be unrelated, and fit by chance.", "Without the coupling, the conduction edge isn't a threefold level that lies clear of the other bands, so it gets no split-off energy.", "Spins at the valence edge: the band's two branches lie 7.7 meV apart. The edge is a valley away from the k-points at which time reversal makes them meet, so it has no linear coefficient. Of such points the band comes nearest to the edge at the zone-boundary point k = (0.5, 0.5, 0.5), 3.9 meV lower, near which its branches part by 2αk, with α of 0.09 eV Å along [1 0 0], 0.05 roughly along [0 3 1], and next to nothing at right angles to both.", "Spins at the conduction edge: the band's two branches lie 151 meV apart. The edge lies 0.060 Å⁻¹ from the zone-boundary point k = (0, 0, 1), where time reversal makes them meet, and 51 meV lower than the band there. Near that point they part by 2αk, with a linear coefficient α of 1.66 eV Å along [1 0 0], 0.84 along [0 1 0], and next to nothing at right angles to both. The spins keep mostly to one axis, along [0 1 0]. Their component along it makes up 94% of their squared length, with each direction of k weighted by its splitting squared. But the spin–orbit field that splits the branches keeps less to one axis than the spins do, since they follow it more fully along some axes than along others. The field's share, which is the largest α² over the sum of α² along α's three principal axes, is 80%, and counts as the overall share. Rashba's pattern makes up 73% of the spins' squared length, with the same weights."]}, "run_times": {"this_property": ["r²SCAN+SOC single point with band energies (10 atoms, 75 k-points, with a search for the band edges over many further k-points): 51 s on 16 vCPUs (Intel Xeon)."]}}